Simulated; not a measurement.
{"formula": "CrTi3Se6", "space_group": "R-3", "property": "orbital make-up of the electronic states", "method": {"name": "r²SCAN, with Löwdin's projections of the states", "program": "our DFT code", "known_error": "In our tests on 61 crystals, our DFT code and VASP agreed within 0.05 eV on a centre and 1 point on a share nine times in ten, but another choice of orbitals often changes a share by 10 to 60% of itself, and typically moves a centre by 0.1 eV, or by 0.3 for an early metal's d and 0.7 for a metal's p."}, "notes": ["Our DFT code projects the states on free atoms' orbitals, made orthogonal by Löwdin's method, and our own script averages over energy, so counts and shares are approximate.", "A shell's centre is the mean energy of the middle 80% of its filled states, over all its element's atoms, and its marks are the means around their 10% and 90% points. Its count includes its share of the bonds, so a formally empty shell has one too.", "Energies are from the Fermi level, and states are counted down to −17 eV. A shell may have gaps between its marks, so its centre is a mean and needn't be a level. Weight in a distant band can pull a mark far out, and the centre too.", "Densities of states are of both spins, and are converged to about 5%, except beside narrow peaks and in dips. Those at the Fermi level are averaged over about 0.1 eV, so beside a steep edge they take in its tail.", "The rest of the states lies in shells that aren't named, such as most elements' outer s, or in no orbital, as between the atoms. Most metals' empty p shells aren't projected on, so their neighbours' counts and shares take in part of that weight.", "These states are calculated without spin–orbit coupling, which would split Se 4p.", "The remaining notes are on the crystal's structure and ground state.", "Without a U, r²SCAN can turn an insulating sulfide or selenide with moments into a metal, as r²SCAN did GaV₄S₈ in our tests, though most such metals had no gap in HSE06 either.", "r²SCAN can give a metal moments that are too large, or that the real one lacks, and can choose the wrong order."], "values": {"filled_shells": {"Cr 3d": {"electrons_per_atom": 4.8, "centre_eV": -2.41, "lower_mark_eV": -4.9, "upper_mark_eV": -0.6}, "Ti 3d": {"electrons_per_atom": 2.8, "centre_eV": -2.85, "lower_mark_eV": null, "upper_mark_eV": -0.2}, "Se 4p": {"electrons_per_atom": 4.6, "centre_eV": -3.74, "lower_mark_eV": -5.6, "upper_mark_eV": -1.9}}, "states_at_the_fermi_level_per_eV_per_atom": 0.48, "mean_states_per_eV_per_atom_in_ranges_from_the_fermi_level": {"−1.5 to 0 eV": 0.35, "−0.3 to 0 eV": 0.56, "0 to 0.3 eV": 0.54, "0 to 1.5 eV": 1.01}, "shares_at_the_fermi_level_percent": {"Ti 3d": 72, "Se 4p": 14, "Cr 3d": 10, "the rest": 5}, "states_at_the_fermi_level_per_eV_per_atom_of_its_element": {"Cr 3d": 0.47, "Ti 3d": 1.16, "Se 4p": 0.11}}, "structure": {"cell": {"a": 6.21, "c": 18.468}, "sites": [["Cr", "3a", 0, 0, 0], ["Ti", "3b", 0, 0, 0.5], ["Ti", "6c", 0, 0, 0.1697], ["Se", "18f", 0.0024, 0.3344, 0.0836]], "relaxed_in": "r²SCAN", "starting_structure": "a calculated one from the Open Quantum Materials Database"}, "ground_state": {"method": "r²SCAN", "program": "our DFT code", "energy_above_hull_meV_per_atom": 0, "magnetic_order": "antiferromagnetic"}, "notes_on_the_results": {"notes": ["Part of Ti 3d lies far down, among the s bands, which pull its lower mark down to −7.1 eV, so that isn't given as a value.", "Within 1.5 eV of the Fermi level the density of states, per eV and atom and averaged over about 0.1 eV, is highest (1.52) at +1.45 eV. Within 1.5 eV of the Fermi level it is lowest (0.045) at −0.80 eV."]}, "run_times": {"this_property": ["Our DFT code, r²SCAN single point with density of states (20 atoms, 7×7×7 k-mesh, 13×13×13 k-mesh for the density of states, spin-polarised): 3.8 min on 16 vCPUs (AMD EPYC)."]}}